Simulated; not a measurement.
{"formula": "AgP2Se6", "space_group": "C2/c", "property": "lattice thermal conductivity", "of": {"temperature_K": 600}, "method": {"name": "the phonons' Boltzmann equation with three-phonon, four-phonon and isotope scattering but none by electrons, and wave-like tunnelling between branches, on forces from r²SCAN+rVV10", "program": "The DFT code, phono3py 4.13 and FourPhonon 1.3, with our own scripts for the force constants", "known_error": "In our tests near 300 K, some in PBEsol, crystals that were too anharmonic for this method or had imaginary modes came out at 0.3 to 4 times the measured value."}, "notes": ["The crystal is taken as perfectly ordered, and any mixing of its elements on one kind of site, as in a solid solution, would usually lower the conductivity, and greatly if their masses differ widely.", "An element's sites are numbered in the order in which the structure lists them.", "The supercells' electrons are smeared by 0.2 eV, which weakens any anomaly that comes from the Fermi surface.", "Wavevectors q are in the reciprocal axes of the conventional cell."], "caution": "Some of these results are doubtful; see the notes after them.", "values": {"conductivity_W_per_m_K": null}, "structure": {"cell": {"a": 12.821, "b": 13.373, "c": 5.966, "beta": 116.72}, "sites": [["Ag", "4e", 0, 0.2229, 0.25], ["P", "8f", 0.2188, 0.4214, 0.2725], ["Se", "8f", 0.0942, 0.0824, 0.6087], ["Se", "8f", 0.1369, 0.2869, 0.0704], ["Se", "8f", 0.1485, 0.4307, 0.5619]], "relaxed_in": "r²SCAN+rVV10", "starting_structure": "a calculated one from the Alexandria database"}, "ground_state": {"method": "r²SCAN+rVV10", "program": "dft", "energy_above_hull_meV_per_atom": 77, "magnetic_order": "none"}, "notes_on_the_results": {"notes": ["The conductivity isn't settled, since at 600 K the calculated widths of its phonons are on average 21.6% of their frequencies, counting none as over 100%, and we trust this perturbation theory only up to 8%. Without four-phonon scattering, whose calculated rates are unsure once they are so high, the mean width would be 10.6%. The fitted force constants give no imaginary phonon.", "The solution itself came to 0.32 W/(m K), as a mean over directions. That and the figures below may be far off, and count as no values. In our tests, crystals that were too anharmonic mostly came out at 0.4 to 0.9 times their measured conductivities, but CuI at 4 times. The force constants were fitted to the forces in 78 randomly displaced supercells, without the long-range forces of Born charges, which need a gap.", "By direction, the solution came to 0.36 W/(m K) along a, 0.25 along b and 0.41 along c, and its principal values are 0.25, 0.29 and 0.42. The lowest lies along b.", "In r²SCAN+rVV10 the crystal has no gap, or one of under 0.1 eV. Heat that electrons carry, which is most of a good metal's, is left out, and so is their scattering of phonons. In our test, InAs, InSb and black phosphorus, whose calculated gaps are under 0.1 eV, came within 13% of their measured conductivities. Cu, TiC and θ-TaN came within 15% of the lattice's part in published calculations that have that scattering, but W was 4 times as high. Al was about 2 to 3.5 times as high as published even without it. TiN, HfN, TaC and NbC, which were checked for their high values, were 4 to 9 times as high as published lattice parts.", "The heat capacity is 1.60 MJ/(m³ K). In displacements as large as classical thermal motion's, the cubic forces are 30% of the harmonic ones. The strongest bonds set that figure, which says little of a loosely held atom. Over all the modes, most of which carry little heat, the phonons' widths are on average 21.6% of their frequencies, and would be 10.6% without four-phonon scattering. Four-phonon collisions make 41% of the scattering of those that carry the heat.", "Half of the heat is carried by phonons below 57 cm⁻¹, and nine tenths below 381, in a spectrum that reaches 451 and whose widest gap runs from 213 to 303. Half is carried by free paths of over 0.45 nm, in modes that hold 6.6% of the heat capacity. Half is carried by phonons that are faster than 1.1 km/s, and half by those that live longer than 0.58 ps. These medians follow whichever modes still carry the heat, so more scattering can raise them.", "By frequency, in steps of 50 cm⁻¹ from zero, the shares of the heat are 46, 22, 5, 2, 1, 0, 9, 8 and 5%. By branch, counted from the lowest at each wavevector, the first 6 carry 14, 13, 6, 3, 1 and 2%, and the other 48 together 61%.", "These are the 8 modes with the largest shares of the heat on this mesh of 450 wavevectors, each with its number of equivalent wavevectors, its frequency, speed and lifetime, and their joint share: branch 3 at q = (0, 0, 1/9), ×2, 20 cm⁻¹, 2.6 km/s, 3.7 ps, 2.2%; branch 1 at q = (0, 0, 1/9), ×2, 12 cm⁻¹, 1.7 km/s, 8.4 ps, 2.1%; branch 2 at q = (1/5, 1/5, −1/9), ×4, 13 cm⁻¹, 1.7 km/s, 4.6 ps, 1.9%; branch 2 at q = (1/5, 0, −1/9), ×2, 11 cm⁻¹, 1.5 km/s, 8.8 ps, 1.8%; branch 2 at q = (0, 0, 1/9), ×2, 13 cm⁻¹, 1.7 km/s, 5.8 ps, 1.5%; branch 1 at q = (1/5, 0, 0), ×2, 7 cm⁻¹, 1.9 km/s, 4.0 ps, 1.2%; branch 3 at q = (0, 1/5, 0), ×2, 13 cm⁻¹, 2.5 km/s, 2.9 ps, 1.2%; branch 3 at q = (1/5, 0, 0), ×2, 18 cm⁻¹, 2.9 km/s, 1.5 ps, 1.0%. The modes nearest Γ also stand for the longer waves that the mesh misses, so their shares, and those of the lowest frequencies, depend on the mesh. The four-phonon rates are sampled at random, so the lifetime and share of a mode that is scattered mostly that way can be far off.", "It would be 34% higher without four-phonon scattering, the same with one isotope of each element, and the same by relaxation times. Tunnelling between modes gives 71% of it, or 0.23 W/(m K), which is left out of the shares of the heat above. Our own correction for the longest sound waves, which phono3py's mesh samples poorly, gives 3% of the conductivity. In grains of 100 nm, whose walls scatter every phonon, it is 0.32 W/(m K), or 100% as much. That includes 0.23 W/(m K) of tunnelling, which was calculated again with the walls' scattering added to the modes' widths. Of the heat in those grains, tunnelling aside, half is carried below 58 cm⁻¹ and nine tenths below 384, and the lowest three branches carry 32%. With tunnelling, the conductivity within such a grain is 0.35 W/(m K) along a, 0.25 along b and 0.41 along c. Tunnelling isn't calculated again for the mean values without four-phonon scattering and with one isotope of each element, but is held at 0.23 W/(m K).", "By the fitted force constants, the lowest optical mode at Γ is 20 cm⁻¹, with 75% of its kinetic energy on Se (42% on Se2 and 17% on Se1) and 23% on Ag; and the lowest mode of the waves that double the cell, at q = (1/2, 1/2, 0), is 18 cm⁻¹, with 86% of its kinetic energy on Se (40% on Se2 and 34% on Se3) and 11% on P. Under 40 cm⁻¹ the fit can be off by tens of cm⁻¹, and can hide a weak instability. A mode can be low because its atoms are heavy, so these shares needn't show which atom is held most loosely.", "At 600 K its phonons are strongly damped. Heat then also shifts their frequencies, which is left out, and can change the value by a third or more.", "Its harmonic spectrum, by frozen waves, leaves it unsettled whether any mode is imaginary. The lowest came out at 10i cm⁻¹ at q = (1/4, 0, −1/8)."]}, "run_times": {"this_property": ["Drawing of randomly displaced supercells: 1 s on 4 vCPUs (AMD EPYC).", "r²SCAN+rVV10 single point, 82 runs: from 13 s (54 atoms, 12 k-points) to 2.6 min (90 atoms, 12 k-points) on 16 vCPUs, summing to 62 min.", "phono3py and FourPhonon, phonon Boltzmann transport with three-phonon scattering and randomly sampled four-phonon processes, after a fit of force constants to given forces (18 atoms, 450 three-phonon q-points): 6.6 min on 16 vCPUs (Intel Xeon).", "Together these used 18 vCPU-hours."]}}